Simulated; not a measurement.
{"title": "On CoCl₂(10-14) with one added CoCl₂ unit, one Co atom takes 2 NMe₂ in exchange for the surface's halide", "sort": "ligand exchange", "process": "A model of a step in thermal atomic layer etching. Materials and reagents are varied systematically, so this pair needn't be a known or workable etch.", "surface": "CoCl₂(10-14) with one added CoCl₂ unit. The reacting atom is the added Co. As prepared it has 4 Cl as neighbours, of which 1 Cl is terminal. But the starting surface here is a rebuilt form that a search found, 0.15 eV below the prepared one in r²SCAN+rVV10, in which the Co atom has moved 2.9 Å and has 4 Cl as neighbours.", "notation": "Each energy is that of its equation's right side less the left, so it's negative where energy is released. What isn't in square brackets is a gas. NMe₂ is dimethylamide.", "series": [{"series": "On chlorides, heavier halides and chlorinated surfaces, a metal atom takes 2 NMe₂ in exchange for the surface's halide", "what_changes": "the surface", "here": "CoCl₂(10-14) with one added CoCl₂ unit"}, {"series": "On CoCl₂(10-14) with one added CoCl₂ unit, one Co atom takes 2 of an anionic ligand in exchange for the surface's halide", "what_changes": "the ligand", "here": "NMe₂"}, {"series": "On CoCl₂(10-14) with one added CoCl₂ unit, one Co atom takes one NMe₂ after another", "what_changes": "their number", "here": 2}, {"series": "On chlorides, heavier halides and chlorinated surfaces, a metal atom takes as many NMe₂ as its valence", "what_changes": "the surface", "here": "CoCl₂(10-14) with one added CoCl₂ unit"}], "method": {"slab": "The slab was cut from the crystal, at r²SCAN+rVV10's lattice, as a stoichiometric and nonpolar one whose ending the learned potential PET-MAD chose. Both its sides were relaxed in r²SCAN+rVV10 before its lowest atoms were held. One formula unit was then put on top, in the lowest place that the potential found, as a model of a rough surface. Its ions start in high spin, all parallel. The searches for lower electronic states keep that order, and no Hubbard U is used. For this record DFT relaxed all but the 18 held atoms of the slab's 75 (Co₂₅Cl₅₀), in a periodic cell of 12.70 by 12.70 Å at 67° (1.49 nm²) that is 30 Å high.", "dft": "Plane-wave PAW DFT in our DFT code, with a cutoff of 570 eV (around which the plane waves fade out), the Γ point alone, Gaussian smearing of 0.02 eV and a dipole correction. Each gas is one molecule in a box, at the same cutoff. Structures were converged on r²SCAN+rVV10's own forces, to 0.03 eV/Å unless a doubt says otherwise, by our optimiser, in which a learned potential only chooses the next point. Each energy is then a single point with a search for lower electronic states, magnetic ones included. The values in HSE06-D3(BJ), rev-vdW-DF2, RPBE and ωB97M-V are such single points on r²SCAN+rVV10's structures, and not those methods' own minima or saddles. RPBE has no dispersion term, so can put a state that dispersion binds, as it does a large adsorbed molecule, far too high.", "search": "Each changed surface was searched with the potential PET-MAD-S 1.6, learned from r²SCAN without spin, with D3(BJ) added, in 144 to 480 relaxations from random starts, short hot dynamics, ligands placed anew and hops of anions. That potential was shown Mg in place of Co, and Zn for the reacting atom. The lowest forms were then annealed and ranked again by a second learned potential, for further starts. Only forms in which every ligand is whole and bonded to the reacting atom, and no other metal atom has moved by over 1.6 Å, were counted. Those counts include a deeper search, from new starts and with more moves of anions, for the surface with 2 NMe₂ on its Co atom and 2 Cl fewer and the surface without its Co atom and 2 Cl. The vacancy was also searched without the limit on moves, which gained 0.1 eV at most. More starts were then made from these states' forms and their relatives' (with other ligands, or more or fewer, on this slab or a like one), and most were first relaxed and ranked with a second learned potential. Such a start led DFT to the given form of [the starting surface]. This record's counts and times leave out that ranking, and the starts that weren't kept. Molecules' shapes and spins were searched with the learned potential OrbMol-v2. DFT relaxed the lowest one or few of each, and its own lowest is given. A lower form may exist.", "crystal": "The bulk crystal is CoCl₂ in the space group R-3m, relaxed in r²SCAN+rVV10, with a 7×7×7 mesh of k-points. It starts as a ferromagnet, and its largest moment in μB ends at 2.7 in HSE06-D3(BJ), 2.5 in RPBE, 2.5 in rev-vdW-DF2, 2.6 in r²SCAN+rVV10 and 2.7 in ωB97M-V."}, "known_errors": ["This sort missed our check against the temperatures at which chlorosilanes and TiCl₄ begin to etch fluoride powders, which tests only an order. Over 17 cases, the energy of an atom's whole removal from one flat face in r²SCAN+rVV10 put 28 of 38 like pairs (74%) in the measured order, where the mark was 75% and chance gives 50%. Those cases rest on seven slabs, and no other ligand or sort of surface was tested.", "A search with twice the effort and another seed led DFT to a form of one of the changed surfaces over 0.1 eV lower in 11 of 46 repeated cases (by up to 1.33 eV). Those repeats were made without any deeper search. On halides, slabs with 1.5 to 2.1 times the atoms changed 12 cases' energies by 0.076 eV on average (2.1% of their mean size), and by at most 0.22. VASP, on the same structures and where it found the same total moments, changed 26 cases' energies by 0.035 eV on average (1.3% of their mean size), and by at most 0.18. A finer k-mesh changed 24 cases' energies by 0.007 eV on average (0.2% of their mean size), and by at most 0.08.", "With two or more ligands on the atom, one search alone can miss a far lower form. ", "Molecules and crystals passed our check of the changes between like cases, against measured or tabulated enthalpies, which include the vibrations that these energies lack. r²SCAN+rVV10's mean errors, with their shares of the enthalpies' mean size, were 0.17 eV (5%) for 19 sublimations of halides, 0.10 eV (9%) for 13 gaseous dimers and adducts, 0.31 eV (33%) for 9 gas reactions that each exchange two to four F for Cl (half of it from InF₃ alone) and 0.33 eV (35%) for 4 reactions that form gaseous acetylacetonates. In the first two groups its values mostly lie above the enthalpies. On r²SCAN+rVV10's structures the four shares were 4, 8, 50 and 52% in HSE06-D3(BJ); 11, 10, 39 and 46% in rev-vdW-DF2; 43, 42, 41 and 53% in RPBE; 4, 5, 35 and 24% in ωB97M-V.", "Energies are electronic ones, extrapolated to no smearing, with no zero-point, thermal or entropy terms and no spin–orbit coupling. They hold for this slab and coverage, and the slab's size wasn't varied for this case.", "These are differences between minima. No barrier was calculated, nor any decomposition of the ligands, and each gas is the one written molecule, though some would condense or form larger ones."], "values": [{"quantity": "energy to take up the last ligand from its acid", "definition": "[the surface with 1 NMe₂ on its Co atom and 1 Cl fewer] + HNMe₂ → [the surface with 2 NMe₂ on its Co atom and 2 Cl fewer] + HCl", "eV": {"r²SCAN+rVV10": 0.51, "HSE06-D3(BJ)": 0.6, "rev-vdW-DF2": 0.2, "RPBE": 0.71}, "agreement": "The 3 methods with dispersion agree on the sign, and span 0.40 eV, or 78% of r²SCAN+rVV10's value. RPBE, without dispersion, has the same sign as r²SCAN+rVV10."}, {"quantity": "energy for the atom to leave with its ligands", "definition": "[the surface with 2 NMe₂ on its Co atom and 2 Cl fewer] → [the surface without its Co atom and 2 Cl] + Co(NMe₂)₂", "eV": {"r²SCAN+rVV10": 2.75, "HSE06-D3(BJ)": 2.7, "rev-vdW-DF2": 2.68, "RPBE": 0.96}, "agreement": "The 3 methods with dispersion agree on the sign, and span 0.07 eV, or 3% of r²SCAN+rVV10's value. RPBE, without dispersion, has the same sign as r²SCAN+rVV10."}, {"quantity": "energy for the atom to leave as its plain halide", "definition": "[the starting surface] → [the surface without its Co atom and 2 Cl] + CoCl₂", "eV": {"r²SCAN+rVV10": 1.56, "HSE06-D3(BJ)": 1.38, "rev-vdW-DF2": 1.44, "RPBE": 0.37, "ωB97M-V": 1.33}, "agreement": "The 4 methods with dispersion agree on the sign, and span 0.23 eV, or 15% of r²SCAN+rVV10's value. RPBE, without dispersion, has the same sign as r²SCAN+rVV10."}, {"quantity": "energy of the whole removal from this site", "definition": "[the starting surface] + 2 HNMe₂ → [the surface without its Co atom and 2 Cl] + Co(NMe₂)₂ + 2 HCl", "eV": {"r²SCAN+rVV10": 3.59, "HSE06-D3(BJ)": 3.75, "rev-vdW-DF2": 3.1, "RPBE": 2.29, "ωB97M-V": 3.76}, "agreement": "The 4 methods with dispersion agree on the sign, and span 0.66 eV, or 18% of r²SCAN+rVV10's value. RPBE, without dispersion, has the same sign as r²SCAN+rVV10."}, {"quantity": "energy of the whole removal from the bulk crystal", "definition": "[one Co atom's share of the bulk crystal] + 2 HNMe₂ → Co(NMe₂)₂ + 2 HCl", "eV": {"r²SCAN+rVV10": 4.33, "HSE06-D3(BJ)": 4.72, "rev-vdW-DF2": 3.54, "RPBE": 2.69, "ωB97M-V": 4.8}, "agreement": "The 4 methods with dispersion agree on the sign, and span 1.26 eV, or 29% of r²SCAN+rVV10's value. RPBE, without dispersion, has the same sign as r²SCAN+rVV10."}], "notes": ["With 1 NMe₂, the Co atom has moved 3.6 Å from its place in the rebuilt surface.", "With 2 NMe₂, the Co atom has moved 3.5 Å from its place in the rebuilt surface.", "In rev-vdW-DF2 a slab has next to no gap where r²SCAN+rVV10 gives it one, so those values are less sure.", "HSE06-D3(BJ)'s values are less sure, since the program warned of the starting surface, the surface with 1 NMe₂ on its Co atom and 1 Cl fewer, the surface with 2 NMe₂ on its Co atom and 2 Cl fewer and the surface without its Co atom and 2 Cl (dispersion reference change)."], "states": {"about": "All of these are r²SCAN+rVV10's, unless a key names another method. An atom's number is its place in the cell, and a bonded neighbour is any atom within about 1.3 times the sum of the covalent radii. Atoms' moments are Hirshfeld's. A slab's gap and edges are those of the whole thin slab at its k-points, surface states and underside included, so they aren't the material's own. Where a molecule has no bound empty level, its LUMO is a state of its box. The dipole is the whole cell's, and is positive where its positive end is on top. Numbers differ from state to state. Positions are those of the reacting atom, its ligands and their bonded neighbours, or of the atoms around a vacancy, with the vacuum along +z.", "each": [{"state": "the starting surface", "formula": "Co₂₅Cl₅₀", "other_starts_relaxed_by_dft_lie_higher_by_eV": [0.15], "bonded_neighbours_Å": {"Co73": "Cl74 2.19, Cl75 2.19, Cl63 2.30, Cl45 2.39"}, "bonds_that_tie_it_to_the_surface_Å": {"Co73": [2.19, 2.19, 2.3, 2.39]}, "bader_charges_e": {"Co73": 1.1}, "moments_muB": {"cell": 75.0, "Co73": 2.51, "sizes on the other Co": "2.62 to 2.64"}, "gap_eV": {"r²SCAN+rVV10": 1.24, "HSE06-D3(BJ)": 3.71}, "band_edges_from_the_vacuum_eV": {"r²SCAN+rVV10": {"highest_filled": -6.59, "lowest_empty": -5.35}, "HSE06-D3(BJ)": {"highest_filled": -7.79, "lowest_empty": -4.08}}, "dipole_e_Å": -0.15, "positions_Å": "Cl45 9.24 -4.32 13.93; Cl63 7.39 -1.58 14.16; Co73 8.33 -3.00 15.70; Cl74 10.11 -1.91 16.36; Cl75 6.64 -4.23 16.36"}, {"state": "the surface with 1 NMe₂ on its Co atom and 1 Cl fewer", "formula": "Co₂₅C₂H₆NCl₄₉", "other_starts_relaxed_by_dft_lie_higher_by_eV": [0.0, 0.22, 0.22, 0.23], "bonded_neighbours_Å": {"Co73": "N75 1.89, Cl74 2.20, Cl62 2.32, Cl60 2.41"}, "bonds_that_tie_it_to_the_surface_Å": {"Co73": [2.2, 2.32, 2.41]}, "ligands'_bonds_to_metal_atoms_Å": ["NMe₂: N75–Co10 2.10, N75–Co73 1.89"], "rise_from_its_starting_place_Å": -0.04, "bader_charges_e": {"Co73": 1.05, "N75": -1.16, "sum over the ligands": -0.39}, "moments_muB": {"cell": 75.0, "Co73": 2.46, "N75": 0.22, "sizes on the other Co": "2.62 to 2.64"}, "gap_eV": {"r²SCAN+rVV10": 1.01, "HSE06-D3(BJ)": 3.17}, "dipole_e_Å": 0.31}, {"state": "the surface with 2 NMe₂ on its Co atom and 2 Cl fewer", "formula": "Co₂₅C₄H₁₂N₂Cl₄₈", "other_starts_relaxed_by_dft_lie_higher_by_eV": [0.0, 0.39, 0.69, 0.69], "bonded_neighbours_Å": {"Co73": "N83 1.91, N74 1.91, Cl62 2.33, Cl60 2.41"}, "bonds_that_tie_it_to_the_surface_Å": {"Co73": [2.33, 2.41]}, "ligands'_bonds_to_metal_atoms_Å": ["NMe₂: N74–Co10 2.07, N74–Co73 1.91", "NMe₂: N83–Co15 2.07, N83–Co73 1.91"], "rise_from_its_starting_place_Å": -0.08, "bader_charges_e": {"Co73": 1.04, "N74": -1.17, "N83": -1.17, "sum over the ligands": -0.88}, "moments_muB": {"cell": 75.0, "Co73": 2.44, "N74": 0.19, "N83": 0.19, "sizes on the other Co": "2.62 to 2.64"}, "gap_eV": {"r²SCAN+rVV10": 0.51, "HSE06-D3(BJ)": 2.72}, "band_edges_from_the_vacuum_eV": {"r²SCAN+rVV10": {"highest_filled": -4.8, "lowest_empty": -4.29}, "HSE06-D3(BJ)": {"highest_filled": -5.69, "lowest_empty": -2.97}}, "dipole_e_Å": 0.69, "positions_Å": "Co10 12.88 0.24 14.04; Co15 9.46 -2.03 14.04; Cl60 12.21 -2.46 13.92; Cl62 10.30 0.41 14.08; Co73 11.27 -1.04 15.62; N74 12.82 -0.04 16.09; C75 13.95 -0.78 16.66; C76 12.56 1.17 16.86; H77 13.73 -1.06 17.70; H78 14.86 -0.17 16.67; H79 14.15 -1.68 16.09; H80 12.32 0.92 17.90; H81 11.73 1.73 16.43; H82 13.44 1.83 16.87; N83 9.74 -2.09 16.09; C84 8.73 -1.37 16.86; C85 9.99 -3.41 16.66; H86 8.54 -0.39 16.43; H87 9.05 -1.25 17.90; H88 7.78 -1.92 16.87; H89 10.74 -3.94 16.09; H90 10.33 -3.32 17.70; H91 9.07 -4.01 16.67"}, {"state": "HNMe₂", "formula": "C₂H₇N", "bonded_neighbours_Å": {"H1": "N2 1.01"}, "bader_charges_e": {"H1": 0.34, "N2": -1.03}}, {"state": "HCl", "formula": "HCl", "bonded_neighbours_Å": {"H1": "Cl2 1.28"}, "bader_charges_e": {"H1": 0.29, "Cl2": -0.29}}, {"state": "the surface without its Co atom and 2 Cl", "formula": "Co₂₄Cl₄₈", "other_starts_relaxed_by_dft_lie_higher_by_eV": [1.27], "bonded_neighbours_Å": {"Cl62": "Co15 2.32, Co17 2.32", "Cl45": "Co7 2.42, Co17 2.49, Co15 2.49", "Co17": "Cl62 2.32, Cl63 2.32, Cl47 2.35, Cl49 2.49, Cl45 2.49", "Co15": "Cl62 2.32, Cl72 2.32, Cl44 2.35, Cl60 2.49, Cl45 2.49", "Cl72": "Co10 2.32, Co15 2.32", "Co10": "Cl61 2.32, Cl72 2.32, Cl58 2.35, Cl60 2.49, Cl59 2.49"}, "moments_muB": {"cell": 72.0, "sizes on the other Co": "2.62 to 2.64"}, "gap_eV": {"r²SCAN+rVV10": 1.56, "HSE06-D3(BJ)": 3.9}, "dipole_e_Å": 0.01, "positions_Å": "Co10 17.50 11.90 13.64; Co15 14.56 9.95 13.64; Co17 11.62 8.00 13.64; Cl45 14.06 7.51 13.74; Cl62 12.31 10.15 14.15; Cl72 15.25 12.10 14.15"}, {"state": "Co(NMe₂)₂", "formula": "CoC₄H₁₂N₂", "other_starts_relaxed_by_dft_lie_higher_by_eV": [0.0], "bonded_neighbours_Å": {"Co1": "N2 1.80, N11 1.80"}, "bader_charges_e": {"Co1": 0.83, "N2": -1.15, "N11": -1.15}, "moments_muB": {"molecule": 3.0, "Co1": 2.33, "N2": 0.24, "N11": 0.24}, "homo_lumo_gap_eV": {"r²SCAN+rVV10": 1.73, "HSE06-D3(BJ)": 3.7}, "positions_Å": "Co1 7.97 8.51 9.86; N2 7.90 9.25 11.50; C3 8.08 10.66 11.76; C4 7.65 8.52 12.72; H5 8.26 11.21 10.84; H6 8.94 10.83 12.43; H7 7.20 11.09 12.25; H8 7.51 7.46 12.52; H9 8.49 8.63 13.43; H10 6.75 8.89 13.23; N11 8.03 7.76 8.23; C12 9.24 7.24 7.62; C13 6.89 7.58 7.37; H14 10.09 7.36 8.28; H15 9.46 7.77 6.68; H16 9.13 6.18 7.38; H17 5.98 7.97 7.84; H18 6.73 6.52 7.13; H19 7.03 8.11 6.41"}, {"state": "CoCl₂", "formula": "CoCl₂", "bonded_neighbours_Å": {"Co1": "Cl2 2.06, Cl3 2.06"}, "bader_charges_e": {"Co1": 1.06, "Cl3": -0.53}, "moments_muB": {"molecule": 3.0, "Co1": 2.58, "Cl2": 0.21, "Cl3": 0.21}}]}, "run_times": ["r²SCAN+rVV10 relaxation in our DFT code, with the learned potential PET-MAD choosing the steps, 17 runs (72 to 91 atoms): 349 to 1,624 s each on 16 vCPUs (AMD EPYC, AMD EPYC 9755, Intel Xeon).", "r²SCAN+rVV10 single point in our DFT code, with a search for lower electronic states, 17 runs (72 to 91 atoms): 265 to 901 s each on 16 vCPUs (AMD EPYC, AMD EPYC 9755, Intel Xeon, Intel Xeon 6975P-C).", "search for low forms with the learned potential PET-MAD and D3(BJ), 7 runs (72 to 91 atoms): 703 to 2,164 s each on 16 vCPUs (AMD EPYC, Intel Xeon).", "search for low forms with the learned potential PET-MAD and D3(BJ) (75 atoms): 936 s on 32 vCPUs (AMD EPYC).", "rev-vdW-DF2 single point in our DFT code, with a search for lower electronic states, 5 runs (72 to 91 atoms): 110 to 771 s each on 16 vCPUs (AMD EPYC, AMD EPYC 9755, Intel Xeon, Intel Xeon 6975P-C).", "RPBE single point in our DFT code, with a search for lower electronic states, 5 runs (72 to 91 atoms): 76 to 450 s each on 16 vCPUs (AMD EPYC, AMD EPYC 9755, Intel Xeon, Intel Xeon 6975P-C).", "HSE06-D3(BJ) single point in our DFT code, with a search for lower electronic states, 3 runs (72 to 75 atoms): 45 to 46 s each on one H100.", "ωB97M-V single point in our DFT code, with a search for lower electronic states, 2 runs (72 to 75 atoms): 138 to 149 s each on one H100.", "anneals by molecular dynamics, and relaxations with a learned potential, and not DFT, 4 runs (72 to 91 atoms): 70 to 110 s each on one shared H100.", "HSE06-D3(BJ) single point in our DFT code, with a search for lower electronic states, 2 runs (83 to 91 atoms): 1,409 to 2,039 s each on 16 vCPUs (AMD EPYC, Intel Xeon 6975P-C).", "search for a molecule's low forms with the learned potential OrbMol-v2, 4 runs (2 to 19 atoms): 9 to 155 s each on 8 vCPUs (AMD EPYC).", "r²SCAN+rVV10 relaxation of a molecule in our DFT code, with the learned potential OrbMol-v2 choosing the steps, 5 runs (2 to 19 atoms): 13 to 1,048 s each on 16 vCPUs (AMD EPYC, Intel Xeon).", "r²SCAN+rVV10 single point of a molecule in our DFT code, with a search for lower electronic states, 3 runs (2 to 10 atoms): 37 to 79 s each on 8 vCPUs (AMD EPYC).", "rev-vdW-DF2 single point of a molecule in our DFT code, with a search for lower electronic states, 3 runs (2 to 10 atoms): 21 to 40 s each on 8 vCPUs (AMD EPYC).", "RPBE single point of a molecule in our DFT code, with a search for lower electronic states, 3 runs (2 to 10 atoms): 9 to 25 s each on 8 vCPUs (AMD EPYC).", "HSE06-D3(BJ) single point of a molecule in our DFT code, with a search for lower electronic states, 2 runs (2 to 10 atoms): 17 to 29 s each on 8 vCPUs (AMD EPYC).", "ωB97M-V single point of a molecule in our DFT code, with a search for lower electronic states, 2 runs (2 to 10 atoms): 60 to 83 s each on 8 vCPUs (AMD EPYC).", "ωB97M-V single point in our DFT code, with a search for lower electronic states (72 atoms): 126 s on one H200.", "r²SCAN+rVV10 single point of a molecule in our DFT code, with a search for lower electronic states, 2 runs (19 atoms): 203 to 347 s each on 16 vCPUs (AMD EPYC, Intel Xeon 6975P-C).", "rev-vdW-DF2 single point of a molecule in our DFT code, with a search for lower electronic states (19 atoms): 83 s on 16 vCPUs (AMD EPYC).", "RPBE single point of a molecule in our DFT code, with a search for lower electronic states (19 atoms): 40 s on 16 vCPUs (AMD EPYC).", "HSE06-D3(BJ) single point of a molecule in our DFT code, with a search for lower electronic states (19 atoms): 19 s on one H100.", "ωB97M-V single point of a molecule in our DFT code, with a search for lower electronic states (19 atoms): 48 s on one H100.", "HSE06-D3(BJ) single point of a molecule in our DFT code, with a search for lower electronic states (3 atoms): 17 s on one H200.", "ωB97M-V single point of a molecule in our DFT code, with a search for lower electronic states (3 atoms): 27 s on one H200.", "r²SCAN+rVV10 single point of the bulk crystal in our DFT code, with a search for lower electronic states (3 atoms): 8 s on 16 vCPUs (AMD EPYC).", "rev-vdW-DF2 single point of the bulk crystal in our DFT code, with a search for lower electronic states (3 atoms): 6 s on 16 vCPUs (AMD EPYC).", "RPBE single point of the bulk crystal in our DFT code, with a search for lower electronic states (3 atoms): 6 s on 16 vCPUs (AMD EPYC).", "HSE06-D3(BJ) single point of the bulk crystal in our DFT code, with a search for lower electronic states (3 atoms): 100 s on 16 vCPUs (AMD EPYC).", "ωB97M-V single point of the bulk crystal in our DFT code, with a search for lower electronic states (3 atoms): 30 s on one H200."]}